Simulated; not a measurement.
{"formula": "YMg4Ni2", "space_group": "P4_2/mnm", "property": "optical response and colour of a metal", "method": {"name": "r²SCAN", "program": "dft", "known_error": "In our tests on 21 metals, its reflectance near 633 nm missed the measured one by 4 percentage points in the median, but by 19 to 28 in copper, TiN and AuAl₂, and in an earlier test by 38 in VN."}, "notes": ["The spectrum is that of independent particles, without local fields or spin–orbit coupling. The free electrons' damping isn't calculated, but taken as 0.1 eV. The transitions between bands are smeared by 0.1 eV, and their lifetimes, which would smooth peaks and dips, are left out.", "A reflectance is a flat surface's at normal incidence, and the colour is that of its mirror reflection in daylight. They and ε are means over polarisations. The film is free-standing and has that mean ε, and the sunlight is AM1.5G. The sphere is far smaller than the wavelength, and a value for a range is a mean over photon energy. The dip is the lowest clear local minimum from 390 to 750 nm, and its place is only rough.", "The lowest plasmon is taken as the first energy at which ε₁ rises through zero with an ε₂ under 2, or under 5 if that zero is sharp. The strongest peak of energy loss can lie far higher. Over 8 eV ε₁ often grazes zero, so the plasmon can be many eV wide, and another zero could have counted. Its energy hasn't been tested against measurement."], "values": {"unscreened_plasma_energy_of_free_electrons_eV": 4.25, "least_unscreened_plasma_energy_over_polarisations_eV": 3.79, "polarisation_of_plasmon_and_onset": "along c", "lowest_plasmon_eV": 11.8, "interband_onset_eV": null, "reflectance_percent": {"450 nm": 67, "550 nm": 67, "633 nm": 60, "650 nm": 61}, "permittivity_at_633_nm": {"ε1": -5.9, "ε2": 19}, "dip_in_reflectance": {"wavelength_nm": 620, "reflectance_percent": 59}, "interband_ε2": {"0.5 eV": 107, "0.75 eV": 51, "1 eV": 33, "1.25 eV": 25, "1.5 eV": 25, "2 eV": 19, "3 eV": 8.5, "5 eV": 3.8}, "plasmonic_quality_−ε1/ε2_at_633_nm": 0.31, "colour_CIELAB": {"L*": 85, "a*": -5, "b*": -2, "C*": 6}, "sunlight_absorbed_by_an_opaque_piece_percent": 31, "daylight_through_a_10_nm_film_percent": 20, "width_of_hyperbolic_range_eV": 0.0, "absorption_of_a_small_sphere_in_water_um2_per_um3": {"400 to 700 nm": 17, "700 to 1350 nm": 4.7}, "mean_interband_ε2_from_800_to_2500_nm": 43}, "structure": {"cell": {"a": 7.82, "c": 4.376}, "sites": [["Y", "2a", 0, 0, 0], ["Mg", "8i", 0.1696, 0.5805, 0], ["Ni", "4f", 0.2546, 0.2546, 0]], "relaxed_in": "r²SCAN", "starting_structure": "a guess, made by putting other elements into a known structure and scaling its cell"}, "ground_state": {"method": "r²SCAN", "program": "dft", "energy_above_hull_meV_per_atom": 90, "magnetic_order": "none"}, "notes_on_the_results": {"notes": ["The free electrons' plasma energy is 4.25 eV (3.8 across c and 5.0 along c). The plasmon is given for light polarised along c, where the crystal conducts best. With the transitions between bands, the lowest plasmon lies at 11.80 eV, where that polarisation's ε₁ rises through zero and ε₂, with the free electrons' part, is 0.57.", "For light polarised along c, the ε₂ of the transitions between bands is already over 1 at 0.3 eV, the lowest energy that is looked at, so no onset is given. A clear window, in which it stays under 1 just above the plasmon, is looked for only where the plasmon lies under 5 eV.", "At 633 nm, depending on the polarisation, it reflects 60% across c and 58% along c, a contrast of 2 points.", "The absorption of a small sphere of it in water has no strong, clear peak between 0.5 and 5 eV, but rises to 137 μm² per μm³ by 5 eV. The sphere's plasmon needs ε₁ near −3.5 and a small ε₂."]}, "run_times": {"this_property": ["r²SCAN single point with independent-particle optics (14 atoms, 216 k-points, 198 bands, k·p interpolation between the k-points): 3.1 min on 4 vCPUs (AMD EPYC)."]}}